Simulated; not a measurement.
{"formula": "LaAgO2", "space_group": "R-3m", "property": "effective masses", "method": {"name": "r²SCAN without spin–orbit coupling or phonons, as the bare bands' conductivity masses, averaged over each edge's carriers at 300 K", "program": "The DFT code and BoltzTraP2 26.3.1", "known_error": "We have no test on bands as narrow as its holes', whose masses depend strongly on the functional, and whose real carriers often hop as small polarons, while in our tests the electrons' masses of 12 semiconductors were 8% off HSE06's."}, "notes": ["A carrier's mass is the harmonic mean over directions.", "The distance to the next band is the least at one k-point, among the states within 0.1 eV of the edge.", "Coordinates of k are in the reciprocal axes of the conventional cell.", "The remaining notes are on the crystal's structure and ground state.", "r²SCAN puts Cu's and Ag's filled d levels too high, so such a compound's gap is typically 0.8 to 1.5 eV too narrow, and can close."], "structure": {"cell": {"a": 3.82, "c": 18.46}, "sites": [["Ag", "3a", 0, 0, 0], ["La", "3b", 0, 0, 0.5], ["O", "6c", 0, 0, 0.1105]], "relaxed_in": "r²SCAN", "starting_structure": "a calculated one from the Materials Project"}, "values": {"electron_mass_mₑ": 0.83, "electron_masses_by_direction_mₑ": {"in the ab plane": 0.98, "along c": 0.63}, "electron_density_of_states_mass_mₑ": 0.82, "effective_density_of_conduction_states_at_300_K_per_cm3": 1.9e+19, "conduction_bottom_at": "Γ", "distance_to_the_next_conduction_band_eV": 1.93, "hole_mass_mₑ": 3.7, "hole_masses_by_direction_mₑ": {"in the ab plane": 3.3, "along c": 4.9}, "hole_density_of_states_mass_mₑ": 18, "effective_density_of_valence_states_at_300_K_per_cm3": 1.9e+21, "valence_top_at": "near k = (0.35, 0.29, 0.5)", "distance_to_the_next_valence_band_eV": 0.0}, "ground_state": {"method": "r²SCAN", "program": "dft", "energy_above_hull_meV_per_atom": 23, "magnetic_order": "none"}, "run_times": {"this_property": ["r²SCAN single point with band energies, 6 runs (4 atoms, 108 k-points): from 4 s (bands at 1 k-point) to 9 s (bands at 320 k-points) on 4 vCPUs (AMD EPYC), summing to 40 s.", "BoltzTraP2, band interpolation and Boltzmann transport (4 atoms, 4 bands, 609 irreducible k-points): 13 s on 4 vCPUs (AMD EPYC).", "Together these used 3.5 vCPU-minutes."]}}